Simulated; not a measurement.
{"material": "amorphous SiO₂/largely crystalline HfO₂ with an oxide layer of 75% Zr and 25% Hg", "family": "dipole layers between amorphous silica and largely crystalline hafnia", "design": {"dopant": "Zr", "codopant": "Hg", "share": 25}, "added_cations_1e14_per_cm2": {"Hg": 1.81, "Zr": 5.44}, "method": "Learned potentials made this structure. NEP89 quenched the two films, and PET-MAD relaxed them, and then, with every mass set to 25 u, melted the middle of the stack at 5000 K, held it at 3200 K for 4.5 ps, cooled it to 1400 K in 9 ps and then to 100 K, and relaxed it. r²SCAN at 500 eV (PAW, Γ point, dipole correction) then relaxed it for up to 12 steps, towards 0.12 eV/Å. Atoms tagged 0 stayed where the potentials put them, and those tagged 2 moved as one body. The undoped stacks' and crystalline oxides' values were calculated beforehand in the DFT code, with the same PAW files. A threshold shift is the vacuum step of a blank, which is the same stack with a layer of HfO₂, less this stack's.", "check_against_measurements": "This method missed its check: for six elements, differences between mean shifts were 0.32 V off, where 0.25 was allowed and predicting no change gives 0.44. That supports a large change's direction, and not its size. The other quantities are unchecked. No measured shift was compared for Hg. No measured shift was compared for Zr.", "limits": "There is no silicon channel, gate metal or fixed charge, and the layer was put at the interface by hand. The potentials have no explicit long-range electrostatics. PET-MAD's energies favour large dipoles more than r²SCAN's do, so it probably exaggerates differences between layers. The slab's free faces can set its gap. The melt's height is fixed by an assumed volume for each oxide, which the added thickness mostly repeats.", "note": "This is one small glass. Its step scatters from glass to glass by 0.6 to 1.2 V, depending on the layer, so only the mean of many is a prediction. A state's shares are as the DFT code divides it among the atoms, and another division would give other shares.", "zero_of_the_shifts": "The blank only adds HfO₂ to HfO₂, which should shift nothing, yet its vacuum step lies 0.26 ± 0.05 V from that of the stack with no layer, for an unknown cause. So the zero of these shifts is unsure by about that much, and those from the blank were mostly more negative than the measured ones.", "threshold_shift_of_all_cells_V": {"mean": -0.465, "standard_error": 0.078, "cells": 104, "mean_from_the_stack_with_no_layer": -0.166}, "r2SCAN": {"vacuum_step_hafnia_less_silica_eV": -0.473, "slab_gap_eV": 2.26, "highest_filled_state_shares": {"O": 0.95, "Si": 0.0, "Hf": 0.05, "Zr": 0.0, "Hg": 0.0}, "lowest_empty_state_shares": {"O": 0.38, "Si": 0.01, "Hf": 0.03, "Zr": 0.03, "Hg": 0.56}, "threshold_shift_V": -1.02, "largest_force_left_eV_per_angstrom": 0.762, "dopants": {"Hg": {"effective_coordination_number": 6.63, "oxygen_bond_angstrom": 2.956, "share_of_its_oxygens_on_Si": 0.43, "share_of_its_oxygens_on_Hf": 0.5}, "Zr": {"effective_coordination_number": 5.23, "oxygen_bond_angstrom": 2.081, "share_of_its_oxygens_on_Si": 0.15, "share_of_its_oxygens_on_Hf": 0.74}}, "Si_O_Si_bridges": 46, "oxygens_on_one_Si": 4, "O_O_bonds": 1}, "HSE06_on_that_structure": {"vacuum_step_hafnia_less_silica_eV": -0.497, "slab_gap_eV": 3.342}, "structure_from_the_learned_potentials": {"cell_angstrom": [10.5, 10.5, 29.0], "elements": "O Si Si O O Si Si O O Si O O Si O O O O O Si O O O O O O O O O Si O O Si O O O Si Si O O O Si O O O Si O O Si O O Si Si Si O Si O O O O Si O O Si Si Si O Si Si O O O O Hf Hf O Hf Hf O O O Hf Hf O O O O O O O O O O Hf O O O Hf Hf Hf O O O O O O Hf O Hf O O O O O O O O O Hf Hf Hf O O O Hf O O O Hf O O Hf Hf Hf O O Hf O O Hf O O Hf O Hf O Zr O O O O Hg Zr Zr O O O O O Hg O O O Zr Zr Zr O", "tags": "1000101111101001001100001010101011101111000010000101110001101010001001101211121122121222121222211212211122211212112222212111111212112122221111221111111111111111111111", "positions_angstrom": [[10.02, 10.489, 10.006], [2.773, 7.508, 6.053], [5.548, 6.995, 6.857], [3.584, 1.217, 7.798], [2.86, 1.453, 10.43], [3.217, 6.475, 8.564], [10.48, 4.984, 10.57], [3.116, 1.865, 13.192], [4.336, 9.919, 9.703], [4.584, 9.418, 11.267], [8.308, 2.531, 9.096], [2.497, 7.604, 7.653], [2.614, 0.956, 11.984], [8.548, 8.969, 5.895], [0.393, 4.509, 6.632], [10.331, 8.735, 12.339], [6.854, 7.806, 7.369], [10.115, 5.268, 8.995], [3.998, 0.992, 9.359], [4.534, 7.861, 11.708], [9.142, 8.653, 8.466], [6.147, 5.694, 6.096], [2.276, 0.732, 5.666], [8.913, 0.657, 7.433], [1.476, 4.346, 10.791], [10.33, 0.14, 5.288], [1.058, 0.506, 12.036], [8.212, 4.478, 7.339], [0.368, 9.786, 11.239], [4.796, 1.503, 5.516], [9.302, 3.985, 11.088], [2.027, 4.667, 6.586], [2.865, 6.488, 10.111], [8.242, 10.383, 12.621], [5.267, 1.975, 9.687], [0.05, 9.358, 8.886], [5.411, 3.585, 9.523], [3.417, 10.054, 12.164], [5.979, 10.073, 11.686], [2.079, 7.498, 12.789], [6.69, 4.342, 6.796], [7.545, 0.778, 5.172], [4.416, 7.71, 5.901], [2.776, 3.269, 6.176], [7.346, 0.394, 11.376], [5.593, 3.934, 7.939], [2.401, 5.958, 5.618], [9.656, 5.201, 7.448], [9.346, 6.672, 6.837], [7.535, 2.019, 11.541], [8.824, 0.057, 5.9], [2.949, 5.034, 10.876], [0.461, 7.276, 12.694], [1.063, 8.77, 10.047], [1.202, 10.078, 5.993], [2.55, 5.073, 8.074], [4.798, 6.534, 8.218], [10.482, 6.315, 11.461], [4.046, 4.162, 10.102], [6.364, 1.635, 5.929], [6.702, 4.153, 10.331], [6.475, 1.238, 7.511], [8.005, 3.188, 10.554], [3.366, 1.736, 6.283], [7.773, 1.135, 8.495], [0.888, 9.844, 7.584], [3.63, 7.001, 12.794], [8.456, 7.984, 7.161], [6.737, 3.186, 5.684], [3.579, 5.426, 12.308], [7.46, 0.152, 9.742], [1.851, 8.677, 5.4], [4.532, 3.249, 19.699], [4.471, 2.255, 23.402], [6.193, 9.79, 20.095], [9.417, 1.145, 17.409], [2.96, 6.086, 18.719], [2.72, 1.106, 23.826], [4.534, 4.568, 18.059], [9.662, 6.073, 16.569], [2.718, 10.172, 22.299], [6.223, 10.171, 22.297], [2.492, 10.228, 20.244], [4.47, 3.508, 21.82], [5.852, 6.328, 16.382], [6.222, 8.798, 23.767], [9.721, 8.797, 23.778], [7.981, 8.76, 21.816], [9.564, 2.013, 19.687], [2.718, 6.359, 23.827], [4.843, 7.011, 19.13], [4.47, 0.783, 22.011], [9.718, 4.917, 22.303], [7.97, 6.036, 22.007], [6.221, 1.106, 23.825], [2.658, 7.534, 20.184], [8.161, 8.951, 19.687], [4.47, 7.505, 23.399], [5.104, 8.26, 15.974], [0.962, 8.759, 21.816], [7.973, 3.51, 21.818], [9.918, 10.046, 20.271], [9.774, 7.656, 19.851], [7.67, 7.242, 18.67], [0.969, 0.787, 22.01], [2.717, 4.919, 22.305], [4.469, 6.033, 22.012], [0.92, 1.319, 19.685], [6.2, 4.672, 20.14], [6.222, 3.547, 23.773], [2.776, 8.964, 18.169], [7.972, 0.786, 22.007], [8.167, 10.134, 18.104], [2.171, 4.742, 17.135], [0.969, 3.508, 21.823], [2.716, 8.799, 23.767], [6.22, 6.358, 23.826], [7.972, 2.253, 23.401], [6.22, 4.92, 22.302], [9.473, 6.074, 18.635], [4.471, 8.758, 21.816], [6.048, 0.704, 16.084], [2.227, 5.458, 14.698], [8.0, 3.278, 19.64], [9.53, 4.772, 20.142], [0.962, 8.484, 15.741], [9.02, 0.82, 15.527], [7.972, 7.505, 23.398], [0.623, 2.304, 17.699], [9.716, 3.545, 23.777], [1.074, 8.638, 19.602], [4.269, 8.852, 19.595], [0.967, 7.506, 23.4], [4.438, 1.835, 18.066], [9.717, 6.354, 23.828], [9.72, 10.167, 22.301], [9.72, 1.102, 23.828], [0.968, 6.034, 22.012], [6.248, 5.781, 18.306], [0.649, 10.346, 18.15], [4.052, 3.214, 15.663], [2.595, 2.753, 17.307], [2.72, 3.548, 23.778], [0.969, 2.252, 23.405], [10.362, 6.701, 14.08], [3.919, 5.271, 15.607], [2.541, 2.438, 19.405], [3.349, 6.971, 16.662], [6.897, 8.72, 15.03], [7.938, 4.694, 18.142], [8.384, 7.212, 15.212], [4.318, 1.369, 14.799], [1.076, 6.499, 15.953], [2.399, 1.225, 16.019], [3.854, 9.709, 15.279], [5.303, 9.26, 17.749], [7.76, 2.169, 17.79], [6.258, 2.116, 19.846], [7.387, 4.247, 14.508], [4.419, 6.984, 14.221], [1.004, 6.798, 18.272], [3.021, 4.789, 20.192], [6.19, 0.768, 18.09], [2.146, 9.781, 16.507], [7.431, 0.211, 14.49], [5.992, 1.371, 13.73]]}, "structure_after_r2SCAN": {"cell_angstrom": [10.5, 10.5, 29.0], "elements": "O Si Si O O Si Si O O Si O O Si O O O O O Si O O O O O O O O O Si O O Si O O O Si Si O O O Si O O O Si O O Si O O Si Si Si O Si O O O O Si O O Si Si Si O Si Si O O O O Hf Hf O Hf Hf O O O Hf Hf O O O O O O O O O O Hf O O O Hf Hf Hf O O O O O O Hf O Hf O O O O O O O O O Hf Hf Hf O O O Hf O O O Hf O O Hf Hf Hf O O Hf O O Hf O O Hf O Hf O Zr O O O O Hg Zr Zr O O O O O Hg O O O Zr Zr Zr O", "tags": "1000101111101001001100001010101011101111000010000101110001101010001001101211121122121222121222211212211122211212112222212111111212112122221111221111111111111111111111", "positions_angstrom": [[9.993, 10.536, 9.952], [2.773, 7.508, 6.053], [5.548, 6.995, 6.857], [3.584, 1.217, 7.798], [2.756, 1.517, 10.342], [3.217, 6.475, 8.564], [10.451, 5.016, 10.567], [2.956, 2.131, 13.026], [4.341, 10.018, 9.755], [4.531, 9.569, 11.326], [8.29, 2.522, 9.127], [2.497, 7.604, 7.653], [2.503, 1.083, 11.893], [8.548, 8.969, 5.895], [0.393, 4.509, 6.632], [10.154, 8.817, 12.25], [6.854, 7.806, 7.369], [10.115, 5.268, 8.995], [3.972, 1.064, 9.35], [4.418, 8.011, 11.696], [9.142, 8.653, 8.466], [6.147, 5.694, 6.096], [2.276, 0.732, 5.666], [8.913, 0.657, 7.433], [1.45, 4.414, 10.849], [10.33, 0.14, 5.288], [0.987, 0.553, 12.028], [8.212, 4.478, 7.339], [0.306, 9.843, 11.203], [4.796, 1.503, 5.516], [9.288, 3.992, 11.096], [2.027, 4.667, 6.586], [2.825, 6.536, 10.099], [8.23, 10.484, 12.585], [5.224, 2.046, 9.722], [0.05, 9.358, 8.886], [5.382, 3.654, 9.525], [3.393, 10.267, 12.217], [5.9, 10.272, 11.842], [1.902, 7.641, 12.678], [6.69, 4.342, 6.796], [7.545, 0.778, 5.172], [4.416, 7.71, 5.901], [2.776, 3.269, 6.176], [7.293, 0.485, 11.363], [5.593, 3.934, 7.939], [2.401, 5.958, 5.618], [9.656, 5.201, 7.448], [9.346, 6.672, 6.837], [7.441, 2.113, 11.574], [8.824, 0.057, 5.9], [2.918, 5.115, 10.905], [0.283, 7.364, 12.625], [1.066, 8.83, 10.067], [1.202, 10.078, 5.993], [2.55, 5.073, 8.074], [4.798, 6.534, 8.218], [10.358, 6.379, 11.401], [4.047, 4.248, 10.162], [6.364, 1.635, 5.929], [6.694, 4.219, 10.312], [6.475, 1.238, 7.511], [7.977, 3.242, 10.542], [3.366, 1.736, 6.283], [7.773, 1.135, 8.495], [0.888, 9.844, 7.584], [3.458, 7.169, 12.758], [8.456, 7.984, 7.161], [6.737, 3.186, 5.684], [3.514, 5.576, 12.332], [7.403, 0.176, 9.765], [1.851, 8.677, 5.4], [4.206, 3.684, 19.597], [4.142, 2.678, 23.284], [5.843, 10.236, 19.94], [9.111, 1.502, 17.374], [2.651, 6.532, 18.611], [2.39, 1.53, 23.708], [4.229, 4.968, 17.92], [9.404, 6.269, 16.488], [2.388, 10.596, 22.181], [5.894, 10.594, 22.179], [2.148, 10.642, 20.105], [4.141, 3.931, 21.702], [5.592, 6.654, 16.279], [5.893, 9.221, 23.649], [9.391, 9.22, 23.66], [7.652, 9.183, 21.697], [9.223, 2.375, 19.511], [2.389, 6.782, 23.709], [4.55, 7.518, 18.913], [4.141, 1.206, 21.893], [9.389, 5.34, 22.185], [7.641, 6.459, 21.889], [5.892, 1.529, 23.707], [2.373, 7.962, 20.083], [7.856, 9.322, 19.604], [4.141, 7.929, 23.281], [4.783, 8.588, 15.914], [0.633, 9.183, 21.697], [7.643, 3.933, 21.7], [9.598, 10.448, 20.146], [9.459, 8.04, 19.756], [7.366, 7.635, 18.571], [0.64, 1.21, 21.892], [2.388, 5.342, 22.187], [4.14, 6.456, 21.894], [0.617, 1.709, 19.626], [5.861, 5.076, 20.021], [5.892, 3.971, 23.655], [2.505, 9.335, 18.024], [7.643, 1.21, 21.889], [7.827, 10.562, 18.059], [1.857, 5.098, 17.052], [0.64, 3.931, 21.705], [2.387, 9.222, 23.649], [5.891, 6.781, 23.708], [7.643, 2.676, 23.283], [5.891, 5.343, 22.184], [9.166, 6.459, 18.53], [4.142, 9.181, 21.697], [5.733, 0.953, 15.707], [2.015, 5.741, 14.612], [7.708, 3.697, 19.553], [9.219, 5.15, 20.024], [0.622, 8.733, 15.641], [8.948, 0.81, 15.511], [7.642, 7.929, 23.28], [0.323, 2.655, 17.595], [9.387, 3.968, 23.659], [0.739, 9.016, 19.523], [3.934, 9.307, 19.505], [0.638, 7.93, 23.282], [4.155, 2.219, 17.912], [9.388, 6.777, 23.71], [9.391, 10.591, 22.183], [9.391, 1.526, 23.71], [0.638, 6.457, 21.894], [5.943, 6.187, 18.244], [0.326, 10.695, 18.043], [3.701, 3.492, 15.562], [2.253, 3.128, 17.232], [2.391, 3.971, 23.66], [0.64, 2.676, 23.287], [10.112, 6.845, 13.994], [3.665, 5.576, 15.599], [2.244, 2.812, 19.3], [3.074, 7.302, 16.571], [6.688, 8.861, 15.014], [7.616, 5.082, 18.053], [7.945, 6.976, 15.007], [3.75, 1.613, 14.804], [0.783, 6.746, 15.844], [2.032, 1.566, 15.897], [3.45, 10.025, 15.228], [5.086, 9.855, 17.466], [7.421, 2.548, 17.562], [5.964, 2.512, 19.735], [7.038, 4.582, 13.811], [4.197, 7.286, 14.193], [0.697, 7.191, 18.177], [2.735, 5.2, 20.05], [5.925, 1.216, 18.096], [1.691, 10.089, 16.436], [7.492, 0.121, 14.448], [6.007, 1.632, 14.399]]}, "run_times": ["melt and quench of 2 cells with the learned potential PET-MAD, 64 runs (166 atoms): 2,075 to 6,027 s each on 4 vCPUs (AMD EPYC, Intel Xeon).", "r²SCAN relaxation, 120 runs (166 atoms): 161 to 1,134 s each on 16 vCPUs (AMD EPYC, Intel Xeon).", "HSE06 single point, 3 runs (166 atoms): 475 to 554 s each on 16 vCPUs (AMD EPYC)."]}